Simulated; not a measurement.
{"material": "amorphous Si₆₉Al₃₁ oxynitride with 40% N", "family": "silicate glasses and oxynitrides", "design": {"base": "Si", "second": "Al", "second_percent": 31, "third": null, "third_percent": 0, "fourth": null, "fourth_percent": 0, "nitrogen": 40}, "nominal_atomic_percent": {"Al": 12.22, "N": 24.24, "O": 36.35, "Si": 27.19}, "method": "One cell of this glass, which learned potentials quenched from the melt and DFT then relaxed. One cell's values scatter about the glass's. Springs kept the hot anions from pairing. So fast a quench leaves more disorder than a real glass has, and the composition may really crystallise or unmix. VASP then calculated the cells in r²SCAN+rVV10 at one k-point, without spin. A learned potential proposes how the ions follow a strain or a field, and directions in which it slides are pinned. That can leave one cell's modulus a fifth too high. The moduli are Voigt's averages, an upper bound. Neighbours are counted within 1.32 times the cation's usual distance to its three nearest anions, and their means are over the cations. The mean bond length averages each kind of bond's median. The formation energy is from the elements' crystals and molecules, with no correction. The electrons' responses are plain r²SCAN's. The spectrum is of independent electrons on a finer mesh, with the empty bands raised by HSE06's shift. Tauc's line is fitted where α is 30,000 to 200,000 per cm, and no gap is given where it ends well below the cells' lowest transitions. The index is at 633 nm, from ε∞ in a finite field, with that spectrum's dispersion.", "check_against_measurements": {"summary": "Against measurements on dense films and bulk glasses of oxides and oxynitrides, this method's mean error, and its root-mean-square error in a change, were: density 1% low and 5% (45 cases); Young's modulus 18% low and 21% (29 cases); index 1% high and 3% (34 cases); dielectric constant κ 3% low and 37% (76 cases); Tauc gap 13% low and 23% (31 cases, and 1 with no value). Over amorphous materials of all sorts, they were 1% high and 2% for 50 bond lengths, and 1% high and 13% for 53 coordination numbers. No formation energy or thermal conductivity was compared.", "properties": {"density": {"bar": "met", "least_change_taken_as_resolved": "12%"}, "Young's modulus": {"bar": "missed, with an error in a change of 21% (23% among films), against a bar of 11% and 64% for predicting no change", "least_change_taken_as_resolved": "26%"}, "refractive index": {"bar": "missed, with an error in a change of 4.1% among films, against a bar of 3.5% and 19% for predicting no change", "least_change_taken_as_resolved": "7%"}, "dielectric constant κ": {"bar": "missed, with an error in a change of 37% (45% among films), against a bar of 15% and 90% for predicting no change", "least_change_taken_as_resolved": "57%"}, "Tauc gap": {"bar": "missed, with an error in a change of 23%, against a bar of 9% and 39% for predicting no change", "least_change_taken_as_resolved": "26%"}, "mean bond length": {"bar": "missed, with an error in a change of 2.7% among films, against a bar of 2% and 22% for predicting no change", "least_change_taken_as_resolved": "4%"}, "mean coordination number": {"bar": "missed, with an error in a change of 13% (15% among films), against a bar of 10% and 69% for predicting no change", "least_change_taken_as_resolved": "17%"}}}, "atoms_in_the_cell": {"Al": 12, "N": 24, "O": 36, "Si": 27}, "density_g_per_cm3": 2.921, "youngs_modulus_gpa": 158.463, "mean_coordination": 4.077, "mean_bond_length_angstrom": 1.731, "formation_energy_ev_per_atom": -2.195, "static_dielectric_constant": 7.528, "refractive_index": 1.781, "tauc_gap_ev": 5.364, "bulk_modulus_gpa": 100.509, "shear_modulus_gpa": 64.039, "electronic_dielectric_constant": 3.111, "hse06_gap_between_levels_at_gamma_ev": 4.613, "failures": [], "structure_from_the_learned_potential": {"cubic_cell_side_angstrom": 10.419, "positions_angstrom": {"Al": [[8.651, 0.302, 8.64], [8.729, 2.017, 3.49], [5.991, 4.902, 10.025], [1.844, 8.095, 8.913], [5.535, 7.968, 5.019], [1.957, 3.598, 9.848], [9.107, 4.176, 4.996], [0.968, 1.989, 5.195], [9.992, 4.926, 0.014], [7.143, 8.661, 7.623], [3.857, 1.78, 1.216], [8.83, 7.483, 3.746]], "N": [[3.586, 6.151, 1.886], [4.599, 4.65, 4.103], [3.514, 2.899, 7.438], [5.31, 8.286, 3.23], [7.645, 0.736, 10.101], [2.364, 1.787, 9.936], [3.928, 0.489, 7.5], [10.235, 0.938, 9.4], [4.109, 1.975, 4.93], [7.866, 4.325, 6.459], [9.268, 6.557, 9.964], [6.066, 4.805, 1.469], [3.283, 8.084, 7.754], [6.817, 3.466, 9.205], [1.124, 1.768, 7.148], [8.081, 7.099, 7.351], [6.418, 6.42, 5.291], [10.34, 8.543, 3.425], [6.294, 2.026, 6.706], [2.366, 5.6, 6.696], [2.532, 8.378, 3.066], [3.633, 3.292, 2.268], [6.105, 0.228, 4.463], [1.189, 0.381, 4.18]], "O": [[3.676, 9.841, 4.919], [0.853, 6.649, 1.826], [4.022, 6.979, 5.346], [7.192, 2.427, 1.526], [4.369, 8.404, 0.738], [8.761, 2.175, 7.791], [9.112, 9.04, 0.898], [0.096, 4.369, 6.063], [8.58, 8.939, 8.803], [7.696, 10.271, 7.022], [8.93, 6.063, 4.858], [0.403, 7.677, 8.014], [6.918, 10.087, 1.947], [1.757, 8.299, 5.608], [7.94, 3.686, 3.508], [10.135, 2.81, 4.19], [1.06, 0.111, 1.436], [8.862, 4.267, 1.108], [1.939, 9.69, 9.52], [0.251, 3.69, 9.106], [5.104, 1.838, 0.051], [5.615, 8.85, 6.56], [4.089, 0.608, 2.516], [8.45, 6.794, 2.205], [3.241, 4.615, 9.229], [4.888, 4.967, 6.938], [2.168, 6.903, 10.071], [7.654, 8.664, 4.268], [2.102, 3.564, 4.749], [8.401, 1.291, 5.011], [1.326, 4.633, 0.678], [1.259, 6.09, 4.267], [5.626, 8.961, 8.888], [5.349, 6.387, 9.484], [9.236, 0.656, 2.39], [6.949, 7.83, 0.393]], "Si": [[4.485, 0.572, 4.074], [2.643, 1.537, 8.074], [9.313, 7.461, 8.487], [4.56, 4.797, 2.334], [7.788, 5.991, 6.141], [6.679, 2.092, 10.37], [3.989, 7.872, 2.266], [5.504, 7.85, 10.147], [4.437, 9.281, 7.675], [2.76, 7.273, 6.398], [8.493, 7.491, 0.768], [3.452, 4.575, 7.624], [7.519, 3.997, 1.937], [6.561, 9.41, 3.332], [4.599, 1.896, 6.615], [1.407, 4.973, 5.433], [5.026, 5.574, 5.429], [0.262, 10.158, 2.839], [8.226, 10.389, 1.073], [10.348, 2.233, 8.304], [3.584, 3.288, 3.999], [1.153, 7.381, 3.216], [7.36, 3.158, 7.552], [2.112, 6.084, 0.978], [7.107, 0.799, 5.772], [1.183, 0.459, 10.257], [2.191, 9.401, 4.462]]}}, "structure_relaxed_by_dft": {"cubic_cell_side_angstrom": 10.427, "positions_angstrom": {"Al": [[8.656, 0.315, 8.645], [8.739, 2.03, 3.473], [5.973, 4.89, 10.028], [1.849, 8.1, 8.918], [5.565, 7.963, 5.02], [1.965, 3.599, 9.871], [9.12, 4.18, 5.002], [0.971, 1.987, 5.201], [9.995, 4.931, 0.001], [7.155, 8.68, 7.626], [3.844, 1.775, 1.217], [8.824, 7.484, 3.759]], "N": [[3.579, 6.162, 1.887], [4.588, 4.658, 4.103], [3.513, 2.897, 7.441], [5.308, 8.295, 3.232], [7.646, 0.73, 10.111], [2.372, 1.784, 9.935], [3.943, 0.49, 7.513], [10.249, 0.944, 9.403], [4.11, 1.98, 4.93], [7.887, 4.326, 6.475], [9.278, 6.57, 9.967], [6.062, 4.807, 1.471], [3.293, 8.084, 7.763], [6.821, 3.458, 9.216], [1.129, 1.772, 7.149], [8.089, 7.109, 7.355], [6.427, 6.407, 5.298], [10.338, 8.55, 3.436], [6.298, 2.036, 6.701], [2.374, 5.601, 6.704], [2.527, 8.385, 3.073], [3.628, 3.298, 2.264], [6.1, 0.228, 4.464], [1.188, 0.376, 4.184]], "O": [[3.676, 9.857, 4.928], [0.844, 6.664, 1.829], [4.037, 6.986, 5.358], [7.212, 2.431, 1.537], [4.378, 8.416, 0.735], [8.764, 2.164, 7.801], [9.131, 9.045, 0.899], [0.099, 4.369, 6.076], [8.604, 8.958, 8.793], [7.695, 10.289, 7.021], [8.939, 6.064, 4.869], [0.414, 7.675, 8.015], [6.942, 10.096, 1.962], [1.761, 8.302, 5.617], [7.955, 3.707, 3.512], [10.145, 2.815, 4.192], [1.065, 0.128, 1.44], [8.867, 4.279, 1.102], [1.94, 9.69, 9.537], [0.258, 3.69, 9.114], [5.109, 1.848, 0.074], [5.625, 8.85, 6.558], [4.07, 0.604, 2.517], [8.442, 6.805, 2.212], [3.257, 4.607, 9.244], [4.895, 4.961, 6.943], [2.156, 6.903, 10.075], [7.625, 8.644, 4.292], [2.105, 3.565, 4.764], [8.404, 1.285, 4.986], [1.318, 4.64, 0.682], [1.26, 6.092, 4.269], [5.637, 8.967, 8.888], [5.358, 6.391, 9.491], [9.25, 0.661, 2.384], [6.964, 7.851, 0.384]], "Si": [[4.48, 0.577, 4.073], [2.647, 1.533, 8.08], [9.326, 7.473, 8.488], [4.555, 4.806, 2.336], [7.795, 5.99, 6.153], [6.686, 2.088, 10.384], [3.986, 7.887, 2.267], [5.514, 7.858, 10.152], [4.446, 9.283, 7.674], [2.768, 7.275, 6.404], [8.505, 7.495, 0.767], [3.459, 4.573, 7.631], [7.523, 4.011, 1.939], [6.557, 9.418, 3.336], [4.602, 1.902, 6.616], [1.41, 4.977, 5.442], [5.033, 5.57, 5.434], [0.264, 10.162, 2.841], [8.239, 10.395, 1.072], [10.36, 2.233, 8.304], [3.581, 3.289, 3.997], [1.145, 7.388, 3.225], [7.366, 3.159, 7.563], [2.104, 6.093, 0.983], [7.109, 0.808, 5.763], [1.185, 0.462, 10.262], [2.193, 9.408, 4.472]]}}, "run_times": ["melt and quench on the learned potential PET-MAD-S 1.6 (with VASP's single points, to correct its pressure), 6 runs (99 atoms): 6,741 to 7,685 s each on 4 vCPUs (AMD EPYC).", "r²SCAN+rVV10 relaxation in VASP, 6 runs (99 atoms): 188 to 415 s each on 16 vCPUs (AMD EPYC, Intel Xeon).", "r²SCAN response to a field in VASP, 4 runs (99 atoms): 481 to 978 s each on 16 vCPUs (AMD EPYC).", "r²SCAN+rVV10 force constants in VASP, 4 runs (99 atoms): 304 to 604 s each on 16 vCPUs (AMD EPYC, Intel Xeon).", "r²SCAN+rVV10 elastic constants in VASP, 6 runs (99 atoms): 450 to 795 s each on 16 vCPUs (AMD EPYC, Intel Xeon).", "HSE06 levels in VASP, 4 runs (99 atoms): 90 to 135 s each on 16 vCPUs (AMD EPYC).", "r²SCAN optical spectrum in VASP, 4 runs (99 atoms): 359 to 462 s each on 16 vCPUs (AMD EPYC)."]}